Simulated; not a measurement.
{"formula": "NaLiHgSe2", "space_group": "C2/m", "property": "electric field gradients and quadrupole couplings", "method": {"name": "r²SCAN+rVV10", "program": "dft", "known_error": "These runs use's own PAW data, which differ from the ground state's."}, "notes": ["The gradients are for atoms at rest. Vzz is the tensor's principal value of largest size. A coupling is the size of eQVzz/h, for the isotope's tabulated quadrupole moment Q (Stone, IAEA, INDC(NDS)-0833, 2021). A site's number counts its element's sites in the structure's order.", "Spin–orbit coupling is left out, which can move the gradients at and beside Hg. In our tests it moved some heavy elements' by next to nothing, and Bi's in Bi₂Se₃ by over half.", "We haven't compared a gradient at Hg with measurement, so the known error doesn't cover it.", "The remaining notes are on the crystal's structure and ground state.", "Without spin–orbit coupling, a narrow gap in r²SCAN+rVV10 of a compound of Sb, Te, Hg or Tl can be too wide as well as too narrow."], "values": {"sites": {"Na": {"Vzz_1e21_V_per_m2": 0.69, "asymmetry": 0.55, "isotope": "23Na", "quadrupole_coupling_size_MHz": 1.74, "highest_NQR_line_MHz": 0.915}, "Li": {"Vzz_1e21_V_per_m2": 0.141, "asymmetry": 0.15, "isotope": "7Li", "quadrupole_coupling_size_MHz": 0.136, "highest_NQR_line_MHz": 0.068}, "Hg": {"Vzz_1e21_V_per_m2": 51.8, "asymmetry": 0.32, "Vzz_axis": "at 89° to its shortest bond (to Se)", "isotope": "201Hg", "quadrupole_coupling_size_MHz": 485, "highest_NQR_line_MHz": 246}, "Se1": {"Vzz_1e21_V_per_m2": -21.6, "asymmetry": 0.69}, "Se2": {"Vzz_1e21_V_per_m2": 28.5, "asymmetry": 0.18}}}, "structure": {"cell": {"a": 14.008, "b": 4.203, "c": 8.316, "beta": 97.72}, "sites": [["Na", "4i", 0.2107, 0, 0.1935], ["Li", "4i", 0.1584, 0, 0.5659], ["Hg", "4i", 0.4775, 0, 0.2377], ["Se", "4i", 0.1278, 0, 0.8611], ["Se", "4i", 0.3563, 0, 0.5977]], "relaxed_in": "r²SCAN+rVV10", "starting_structure": "a calculated one from the Alexandria database"}, "ground_state": {"method": "r²SCAN+rVV10", "program": "dft", "energy_above_hull_meV_per_atom": 37, "magnetic_order": "none"}, "run_times": {"this_property": ["r²SCAN+rVV10 single point with electric field gradients (10 atoms, 200 k-points): 24 s on 4 vCPUs (Intel Xeon)."]}}